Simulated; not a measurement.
{"formula": "CaMnB4", "space_group": "Cmmm", "property": "Bader charges", "method": {"name": "r²SCAN, with Bader's analysis of the density", "program": "our DFT code", "known_error": "In our tests on over 100 crystals, our DFT code's and VASP's mean charges of an element differed by 0.01 e in the median, and by about 0.3 e at most, in perchlorates, where our DFT code's match a calculation with all the electrons."}, "notes": ["Sites are numbered by element in the order of the structure's list, and are given only where an element's atoms differ by 0.05 e or more.", "A Bader charge is not an oxidation state: in a salt it's usually smaller, and in an alloy it also counts how the atoms share the space.", "Our own script averages the atoms' charges, and gives any maximum of the density on a bond between two like atoms of a non-metal or metalloid to those atoms.", "Electrons between the atoms, as in an electride, count as an atom's unless the density has a maximum there.", "The remaining notes are on the crystal's structure and ground state.", "r²SCAN can give a metal moments that are too large, or that the real one lacks, and can choose the wrong order."], "structure": {"cell": {"a": 7.324, "b": 9.409, "c": 3.365}, "sites": [["Ca", "4i", 0, 0.1971, 0], ["Mn", "4g", 0.3295, 0, 0], ["B", "4h", 0.1305, 0, 0.5], ["B", "4j", 0, 0.4091, 0.5], ["B", "8q", 0.2213, 0.3439, 0.5]], "relaxed_in": "r²SCAN", "starting_structure": "a calculated one, made by putting other elements into a structure from the Materials Project or the Crystallography Open Database and relaxing it with the learned potential PET-OMat"}, "values": {"mean_charges_e": {"Ca": 1.35, "Mn": 0.77, "B": -0.53}, "charges_of_unlike_sites_e": {"B1": -0.58, "B2": -0.6, "B3": -0.47}, "mean_basin_volumes_Å3": {"Ca": 10.7, "Mn": 9.8, "B": 9.4}}, "ground_state": {"method": "r²SCAN", "program": "our DFT code", "energy_above_hull_meV_per_atom": 12, "magnetic_order": "antiferromagnetic"}, "run_times": {"this_property": ["Our DFT code, r²SCAN single point with Bader charges (12 atoms, 784 k-points, spin-polarised): 51 s on 16 vCPUs (AMD EPYC)."]}}